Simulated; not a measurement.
{"formula": "LaZnSbO", "space_group": "P4/nmm", "property": "point defect", "of": {"defect": "interstitial H"}, "method": {"name": "r²SCAN supercell at one k-point, searched from several starting structures in PBEsol, corrected for its size, and set against HSE06's band edges", "program": "VASP 6.6.1, with our DFT code for the band edges and the permittivity, and pydefect 0.10.1 for the correction", "known_error": "Hydrogen's levels were 0.07 eV from measured ones on average in eight semiconductors; formation energies were 0.5 eV off for Schottky and Frenkel pairs, nearly all in halides, and a like calculation of neutral oxygen vacancies was 0.8 eV off."}, "notes": ["H₂ is taken as no richer than at 1000 K and 1 bar, and all else is at 0 K. Steam and hydrogen's other gaseous compounds are counted only as solids at 0 K, so in a crystal that hydrogen reduces easily the true formation energy is higher.", "Only its likeliest places were calculated, so a lower one may have been missed. Only the nearest neighbours are listed, so longer bonds may be left out.", "The remaining notes are on the crystal's structure and ground state.", "With spin–orbit coupling a gap in r²SCAN is usually too narrow, so it needn't be nearer the real one than the gap without."], "caution": "Some of these results are doubtful; see the notes after them.", "values": {"host_band_gap_eV": 0.58, "stable_charges": [1, -1], "transition_levels": [{"charges": "+1/-1", "above_valence_band_eV": 0.17, "below_conduction_band_eV": 0.41}], "formation_energy_with_fermi_level_at_valence_band_top_eV": {"+1": 1.7, "-1": 2.04}, "formation_energy_with_fermi_level_in_mid_gap_eV": 1.75, "growth_for_these_energies": {"favours_the_defect": "most", "chemical_potentials_from_elements_at_0_K_eV": {"H": -0.71}, "in_equilibrium_with": ["H₂ gas at 1000 K and 1 bar"]}}, "structure": {"origin_choice": 2, "cell": {"a": 4.228, "c": 9.602}, "sites": [["La", "2c", 0.25, 0.25, 0.3796], ["Zn", "2a", 0.75, 0.25, 0], ["Sb", "2c", 0.25, 0.25, 0.8226], ["O", "2b", 0.75, 0.25, 0.5]], "relaxed_in": "r²SCAN", "starting_structure": "a calculated one from the Materials Project"}, "ground_state": {"method": "r²SCAN", "program": "our DFT code", "energy_above_hull_meV_per_atom": 0, "magnetic_order": "none"}, "notes_on_the_results": {"notes": ["Charges from +1 to −1 were calculated, in a supercell of 48 atoms whose images lie 9.5 Å apart. There, at one mean-value k-point, away from Γ, VASP relaxed eleven defect structures with PBEsol, and then, with r²SCAN, the best at each charge that the defect held. A relaxation stops, often at its first step in the second functional, once it is predicted to gain under 4 meV more in the first or 8 meV in the second, and that gain is counted. One that runs out of steps may have up to 50 meV left. The size correction (after Kumagai and Oba) uses a static permittivity of 24 to 26 by axis, from our DFT code's perturbation theory with r²SCAN. That functional gives this crystal a direct gap of only 0.20 eV, so the permittivity is a rough one, from a coarse k-mesh that avoids the points of high symmetry.", "Aligned by the mean electrostatic potential, HSE06's valence-band top lies 0.17 eV below r²SCAN's, and its conduction-band bottom 0.23 eV above r²SCAN's, whose gap is 0.19 eV with the supercell's settings. Spin–orbit coupling is left out, and may narrow that gap by up to a few tenths of an eV. Unless it is said below, a deep level stays put while those edges move, so its depth changes by that edge's shift.", "The level (+1/−1) takes more than one electron at once (negative U), and there the charge 0 lies 0.16 eV higher by a hydrogen-like estimate.", "At a charge of +1, it has 1 Sb at 1.79 Å. At a charge of −1, it has 1 Zn at 1.66 Å and 1 La at 2.18 Å, and one Zn atom has moved 1.0 Å towards it.", "The remaining notes are on the crystal's structure and ground state.", "In r²SCAN, a gap as narrow as this crystal's is often half the real one, or less."]}, "run_times": {"this_property": ["Our DFT code, r²SCAN single point (8 atoms, 64 k-points): 8 s on 4 vCPUs (Intel Xeon).", "Our DFT code, HSE06 single point (8 atoms, 147 k-points): 2.0 min on 16 vCPUs (Intel Xeon).", "Our DFT code, HSE06 single point with band energies, 5 runs (8 atoms, 147 k-points): from 2.5 min (bands at 5 k-points) to 4.9 min (bands at 9 k-points) on 16 vCPUs (Intel Xeon), summing to 19 min.", "Our DFT code, r²SCAN single point with band energies (8 atoms, 147 k-points, bands at 4 k-points): 11 s on 4 vCPUs (Intel Xeon).", "Our DFT code, r²SCAN DFPT permittivity and Born charges with their ground state (8 atoms, 75 k-points): 5.6 min on 4 vCPUs (Intel Xeon).", "Our DFT code, r²SCAN DFPT Γ-point phonons with their ground state (8 atoms, 75 k-points): 6.2 min on 16 vCPUs (Intel Xeon).", "pydefect, finite-size charge corrections, 11 runs: 2 to 3 s each on 4 vCPUs (AMD EPYC), summing to 24 s.", "Its runs, timed or not, include those on the perfect crystal, and any on an element, but not those behind its hull of competing phases."]}}